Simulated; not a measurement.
{"material": "amorphous Si₆₁B₃₉ oxynitride with 23% N", "nominal_atomic_percent": {"B": 14.89, "N": 14.22, "O": 47.6, "Si": 23.29}, "how_its_cells_were_made": "The learned potential PET-MAD-S 1.6 cooled 6 melts of about 100 atoms (starting temperature 3900 to 4500 K) at 110 to 120 K/ps, with its pressure corrected to DFT's, to 45% of their starting temperature, and then to 300 K in a few ps. VASP, in r²SCAN+rVV10 without spin, then relaxed each glass's atoms and volume at 0 K. Springs kept the hot anions from pairing. So fast a quench leaves more disorder than a real glass has, and the composition may really crystallise or unmix.", "caution": "Some of these results are doubtful; see the notes after them.", "cell": "Number 3 of 6. One cell's values scatter about the glass's.", "atoms_in_the_cell": {"B": 14, "N": 14, "O": 46, "Si": 23}, "structure": {"method": "A learned potential's quench, last relaxed in r²SCAN+rVV10 by our DFT code.", "cubic_cell_side_angstrom": 10.9, "positions_angstrom": {"B": [[10.7, 8.73, 6.64], [0.0, 4.71, 2.11], [9.38, 2.67, 7.27], [5.9, 0.33, 10.33], [2.09, 6.09, 2.99], [1.7, 0.24, 8.66], [9.25, 6.15, 10.6], [7.34, 1.39, 6.4], [0.31, 0.75, 4.62], [10.25, 5.79, 5.82], [5.77, 2.64, 4.82], [10.86, 0.96, 7.13], [5.29, 5.58, 10.01], [0.44, 7.3, 10.79]], "N": [[2.55, 3.36, 6.45], [7.95, 2.65, 6.83], [9.93, 1.59, 8.07], [5.48, 3.88, 5.55], [0.69, 5.61, 6.06], [10.38, 0.53, 5.8], [9.06, 6.22, 5.55], [0.88, 5.42, 2.72], [0.61, 0.15, 9.65], [6.15, 1.41, 5.6], [0.02, 9.0, 7.92], [1.41, 0.94, 7.39], [6.34, 6.54, 9.71], [3.24, 6.16, 2.06]], "O": [[2.59, 7.47, 6.69], [10.89, 0.22, 3.4], [7.71, 7.54, 7.53], [3.26, 2.94, 9.72], [5.75, 7.17, 1.34], [10.57, 6.17, 0.04], [8.46, 10.57, 4.1], [5.85, 2.51, 3.47], [1.96, 4.65, 0.21], [10.71, 8.47, 10.57], [9.3, 1.95, 10.83], [1.4, 4.56, 8.52], [7.51, 8.65, 0.15], [8.95, 5.99, 9.27], [5.28, 10.08, 9.93], [4.76, 2.9, 1.11], [10.38, 3.57, 6.81], [4.14, 8.16, 8.55], [4.04, 5.49, 7.44], [7.21, 8.12, 4.92], [4.99, 7.31, 3.76], [8.98, 1.74, 2.57], [8.28, 6.29, 0.66], [0.63, 2.71, 10.1], [1.38, 1.57, 4.76], [7.85, 0.14, 6.68], [5.19, 7.51, 6.31], [4.05, 6.02, 10.36], [9.96, 3.95, 1.61], [5.08, 10.38, 7.36], [2.28, 6.79, 4.17], [5.44, 1.54, 9.89], [5.61, 4.26, 10.04], [5.19, 3.18, 7.81], [9.1, 10.22, 1.54], [9.28, 8.95, 6.06], [7.11, 5.04, 7.59], [2.89, 10.51, 8.86], [5.64, 4.95, 2.58], [5.13, 9.76, 4.84], [0.51, 8.27, 5.54], [1.8, 7.25, 0.0], [9.09, 10.24, 9.77], [7.01, 0.29, 0.23], [3.65, 0.91, 5.69], [7.38, 3.32, 1.37]], "Si": [[5.92, 3.43, 2.12], [10.48, 1.55, 9.72], [4.17, 3.99, 6.76], [6.56, 3.68, 6.97], [1.05, 4.2, 6.98], [10.58, 9.6, 9.41], [6.94, 7.18, 0.28], [2.3, 1.66, 6.11], [7.52, 6.27, 8.52], [1.55, 7.05, 5.57], [8.88, 2.73, 1.31], [5.59, 8.2, 4.93], [1.83, 3.7, 9.84], [8.19, 10.08, 0.2], [4.89, 6.38, 2.46], [4.75, 2.91, 10.36], [8.95, 10.52, 5.64], [9.35, 0.2, 2.85], [8.26, 7.58, 6.01], [4.01, 7.13, 7.31], [2.76, 6.03, 0.44], [5.04, 0.12, 5.87], [4.31, 9.78, 8.66]]}}, "density": {"method": "The volume that VASP's r²SCAN+rVV10 gave after the learned potential's quench.", "known_error": "It was 4% from the measured density (root mean square) in 45 oxide glasses and dense films.", "g_per_cm3": 2.22}, "thermal_conductivity": {"method": "Calculated by the harmonic theory of Allen and Feldman, in r²SCAN+rVV10 without spin, by our plane-wave PAW DFT code. That relaxed the cell's atoms again at its volume, to 0.003 eV/Å, and found its force constants by perturbation theory, at 500 eV and Γ. They were interpolated to 4×4×4 wavevectors, with the long-ranged forces of the Born charges. A mode's diffusivity sums its couplings to the others by the heat flux, and we gave that sum's delta function a Gaussian's standard deviation of 1.8 meV, which is four spacings of the lower half of the modes. The modes have Bose–Einstein statistics, and the structure is frozen at every temperature. Anharmonicity, the long free paths of sound waves, any electrons' heat and a film's interfaces are left out.", "known_error": "It usually reads low, and it failed its check on films. For about 55 bulk oxide glasses at room temperature, it gave a median 0.8 of the measured value, and 0.65 to 1.1 for eight in ten. About a quarter of those were measured as diffusivities, which we multiplied by our own heat capacities. For 19 oxide and nitride films the median was 0.8 too, but that range was 0.5 to 1.6, and it predicted the changes between one laboratory's films no better than assuming none. In–Zn and In–Ga–Zn oxides read 0.45 to 0.75, and no oxide of Hf or Zr could be checked. Other temperatures are nearly unchecked, and the cold values can be much lower still, as Si₃N₄'s was at 100 K.", "at_300_k_w_per_m_k": 0.913, "along_x_y_and_z_at_300_k_w_per_m_k": [1.1, 0.876, 0.76], "by_temperature_w_per_m_k": {"100 K": 0.423, "150 K": 0.603, "200 K": 0.735, "250 K": 0.835, "300 K": 0.913, "400 K": 1.02, "500 K": 1.09, "600 K": 1.14}}, "dielectric_response": {"method": "Perturbation theory in r²SCAN+rVV10 by our DFT code, on a shifted 2×2×2 mesh, with the ions' part from the harmonic modes at Γ. One soft mode can dominate that part in a cell.", "known_error": "These weren't themselves checked against measurements. In 356 oxide cells both constants were a median 2% above those of a method in VASP, whose static constant erred by about 25% against measured oxides. That one was 1.6 to 1.8 times too high for five of nine films with much La or Zr, and only 0.4 to 0.6 of the four highest measured constants, those of Nb₂O₅, SrTa₂O₆, LaLuO₃ and a bismuth borate.", "electronic_dielectric_constant": 2.46, "static_dielectric_constant": 4.44, "mean_born_charges_e": {"B": 2.08, "N": -1.93, "O": -1.7, "Si": 3.32}}, "notes_on_the_results": {"caution": ["In this cell, as last relaxed in r²SCAN+rVV10 by our DFT code, boron has only two neighbours within 2 Å at 2 of 14 sites. The learned potential's fast quench often leaves such atoms, which a real glass needn't have. In r²SCAN+rVV10, cells with them typically have a harmonic mode at 1,800 to 2,100 cm⁻¹, which cells without them lack."]}, "run_times": ["r²SCAN+rVV10 relaxation, perturbation theory with a field and Allen–Feldman sums in our DFT code (97 atoms): 346 s on 16 vCPUs (AMD EPYC)."]}